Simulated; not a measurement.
{"formula": "SrAg", "space_group": "Pnma", "property": "plasma frequency and Fermi velocity", "method": {"name": "r²SCAN", "program": "The DFT code and BoltzTraP2 26.3.1", "known_error": "In our tests on 28 metals, its plasma frequencies missed the measured ones by 13% in the median and were mostly too high, most of all in the magnets Fe and FeSn, at 1.7 and 2.6 times the measured."}, "notes": ["BoltzTraP2 interpolated the bands from 378 irreducible k-points. The sums over the Fermi surface are at 300 K, without spin–orbit coupling. The plasma frequency is Drude's, unscreened. All electrons are taken to have one mean free path λ, which isn't calculated. Correlations that make electrons heavier are left out.", "The remaining notes are on the crystal's structure and ground state.", "A crystal with this formula and space group has been made, but this one began from another, predicted structure, and needn't have the same arrangement of atoms."], "structure": {"cell": {"a": 8.315, "b": 4.772, "c": 6.367}, "sites": [["Sr", "4c", 0.1805, 0.25, 0.1309], ["Ag", "4c", 0.0336, 0.25, 0.6193]], "relaxed_in": "r²SCAN", "starting_structure": "a calculated one from the Alexandria database"}, "values": {"plasma_frequency_eV": 3.73, "rms_fermi_velocity_1e5_m_per_s": 5.73, "resistivity_times_mean_free_path_1e-16_ohm_m2": 21.1, "lowest_plasma_frequency_eV": 3.1, "highest_plasma_frequency_eV": 4.13, "resistivity_times_mean_free_path_along_best_axis_1e-16_ohm_m2": 17.5, "resistivity_times_mean_free_path_along_worst_axis_1e-16_ohm_m2": 30.3}, "ground_state": {"method": "r²SCAN", "program": "dft", "energy_above_hull_meV_per_atom": 0, "magnetic_order": "none"}, "notes_on_the_results": {"notes": ["The plasma frequency is 4.13 eV along b, 3.89 along a and 3.10 along c, with a root mean square of 3.73. On their own k-mesh, these sums have 0.51 states per eV and atom at the Fermi level.", "The resistivity times λ is 17.5 × 10⁻¹⁶ Ω m² along b, 19.3 along a and 30.3 along c, with a harmonic mean of 21.1."]}, "run_times": {"this_property": ["r²SCAN single point with band energies (8 atoms, 168 k-points, bands at 60 k-points): 27 s on 4 vCPUs (Intel Xeon).", "r²SCAN single point with band energies, 4 runs (8 atoms, 168 k-points): from 8 s (bands at 378 k-points) to 19 s (bands at 156 k-points) on 16 vCPUs, summing to 47 s.", "BoltzTraP2, band interpolation and Boltzmann transport, 3 runs (8 atoms, 6 bands): from 4 s (60 irreducible k-points) to 6 s (378 irreducible k-points) on 4 vCPUs (Intel Xeon), summing to 14 s.", "Together these used 15 vCPU-minutes."]}}